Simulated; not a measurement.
{"formula": "DyCo3Ga2", "space_group": "P6/mmm", "property": "magnetic moments under pressure", "method": {"name": "r²SCAN, from cells of slightly less and more volume with the shape and atoms relaxed, at 0 K", "program": "our DFT code", "known_error": "In our tests of r²SCAN on three strongly magnetic metals, the net moment's fall with pressure was within 12% of the measured one in two of them, but three times too small in YFe₂, and in 29 crystals whose d ln m/d ln V was 1 or more, another meta-GGA found no magnetic order in half, and typically differed by a factor of two in the rest; none of those tests used our PAW files with 4f in the core."}, "notes": ["The remaining notes are on the crystal's structure and ground state.", "Dy is calculated as trivalent, with its 4f electrons held in the core, so their moment and levels are left out. Its PAW file is pslibrary's, regenerated with an added f projector that was set by agreement with VASP.", "r²SCAN puts the magnetic metals Cr, Fe and Co too low in energy beside many of their compounds, so one that has been made can seem unstable, most of all where that element is among its competing phases.", "r²SCAN can give a metal moments that are too large, or that the real one lacks, and can choose the wrong order."], "structure": {"cell": {"a": 8.756, "c": 3.985}, "sites": [["Dy", "1a", 0, 0, 0], ["Dy", "2d", "1/3", "2/3", 0.5], ["Co", "3f", 0.5, 0, 0], ["Co", "6l", 0.1853, 0.3706, 0], ["Ga", "6k", 0.3075, 0, 0.5]], "relaxed_in": "r²SCAN", "starting_structure": "a calculated one from the Materials Project"}, "values": {"log_moment_slope_with_log_volume": 1.46, "hydrostatic_bulk_modulus_GPa": 133}, "ground_state": {"method": "r²SCAN", "program": "our DFT code", "energy_above_hull_meV_per_atom": 59, "magnetic_order_without_4f_moments": "antiferromagnetic"}, "notes_on_the_results": {"notes": ["With 2% less and more volume (steps of 0.02 in ln V), and the shape and atoms relaxed, in the same magnetic order, the pressure changes by +2.79 and −2.54 GPa, which is a bulk modulus of 133 GPa. Each 1% of volume changes a by 0.32% and c by 0.36%.", "The integral of the spin density's size, which is 0.84 μB per atom, changes by −2.97% when squeezed and by +2.85% when stretched, so d ln m/d ln V is 1.46.", "The remaining notes are on the crystal's structure and ground state.", "Another structure of this formula, one built by analogy with a form of TbCo₃Ga₂, in space group P-62m, lies 18 meV per atom below the crystal."]}, "run_times": {"this_property": ["Our DFT code, r²SCAN relaxation in a fixed cell, 7 runs (36 atoms, 252 k-points, spin-polarised): from 82 s (1 step) to 4.3 min (4 steps) on 16 vCPUs (AMD EPYC), summing to 17 min."]}}